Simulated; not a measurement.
{"formula": "Co3O4", "space_group": "Fd-3m", "property": "the optical frequencies, with the atoms that move in each", "method": {"name": "lattice dynamics at Γ, starting from the crystal as relaxed in vdW-DF-cx", "program": "VASP 6.6.1", "run_in": "vdW-DF-cx", "as_run": ["VASP calculated the vibrations at Γ from displacements in vdW-DF-cx, for the relaxed crystal, in its magnetic order."], "in_general": "The harmonic frequencies at the zone centre of the primitive cell are calculated in the ground state's own method and magnetic order, for a metal or an insulator. They leave out the longitudinal shift, anharmonicity and the rest of the zone, so they can't show that a crystal is stable. Against 15 or more crystals' measurements, r²SCAN's and HSE06's highest frequency was typically 2 or 3% off, more if soft. Our DFT code gives the force constants, or VASP the forces on displaced atoms, from which our own scripts take them. The scripts impose the crystal's symmetry and the acoustic sum rule, and find the modes."}, "notes": ["VASP calculated the vibrations at Γ from displacements in vdW-DF-cx, for the relaxed crystal, in its magnetic order."], "values": {"lowest_optical_vibration_at_Γ_in_cm⁻¹": 183, "highest_vibration_at_Γ_without_the_longitudinal_shift_in_cm⁻¹": 639}, "structure": {"origin_choice": 2, "cell": {"a": 8.013}, "sites": [["Co", "8a", 0.125, 0.125, 0.125], ["Co", "16d", 0.5, 0.5, 0.5], ["O", "32e", 0.2625, 0.2625, 0.2625]], "relaxed_in": "vdW-DF-cx", "starting_structure": "a measured one from the Crystallography Open Database"}, "notes_on_the_results": {"notes": ["Optical vibrations at Γ in cm⁻¹, each with the element that has the largest share of its kinetic energy: 183 (×3, 92% Co), 213 (×3, 86% Co), 226 (×3, 80% Co), 345 (×2, 96% Co), 370 (×3, 93% Co), 435 (×3, 100% O), 454 (99% Co), 465 (×2, 100% O), 496 (×3, 96% O), 507 (×3, 80% O), 524 (×2, 96% O), 538 (×3, 66% O), 581 (×3, 97% O), 610 (×3, 87% O), 638 (99% O), 639 (100% O). In a polar crystal these are the transverse frequencies.", "Each element's frequency in cm⁻¹, if one of its atoms moved in every primitive cell, all in step, with the other atoms held, as a root mean square over sites and directions: Co 319 and O 511. The root mean square of all the frequencies at Γ, with the three acoustic ones as zero, is 440 cm⁻¹."]}, "run_times": {"this_calculation": ["VASP, vdW-DF-cx forces in one displaced cell for Γ phonons, 4 runs (14 atoms, 7×7×7 k-mesh, spin-polarised): 9.2 to 13 min each on 16 vCPUs (AMD EPYC), summing to 48 min."]}}